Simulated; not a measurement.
{"formula": "Lu4Os7Ge6", "space_group": "Im-3m", "property": "magnetic moments under pressure", "method": {"name": "r²SCAN, from cells of slightly less and more volume with the shape and atoms relaxed, at 0 K", "program": "dft", "known_error": "In our tests of r²SCAN on three strongly magnetic metals, the net moment's fall with pressure was within 12% of the measured one in two of them, but three times too small in YFe₂, and in 29 crystals whose d ln m/d ln V was 1 or more, another meta-GGA found no magnetic order in half, and typically differed by a factor of two in the rest."}, "notes": ["The values leave out spin–orbit coupling."], "caution": "The crystal's structure or ground state is in some doubt; see the notes after the results.", "values": {"log_moment_slope_with_log_volume": 12.5, "hydrostatic_bulk_modulus_GPa": 189}, "structure": {"cell": {"a": 8.252}, "sites": [["Lu", "8c", 0.25, 0.25, 0.25], ["Os", "2a", 0, 0, 0], ["Os", "12d", 0.25, 0, 0.5], ["Ge", "12e", 0.3096, 0, 0]], "relaxed_in": "r²SCAN", "starting_structure": "a calculated one from the Materials Project"}, "ground_state": {"method": "r²SCAN", "program": "dft", "energy_above_hull_meV_per_atom": 16, "magnetic_order": "ferromagnetic", "kind_of_order_is_decided_in_this_method": false}, "notes_on_the_results": {"notes": ["With 2% less and more volume (steps of 0.02 in ln V), and the shape and atoms relaxed, in the same magnetic order, the pressure changes by +3.95 and −3.61 GPa, which is a bulk modulus of 189 GPa.", "The integral of the spin density's size, which is 0.10 μB per atom, changes by −30.11% when squeezed and by +19.98% when stretched, so d ln m/d ln V is 12.52. The net moment changes by −0.444 and +0.292 μB per formula unit.", "The remaining notes are on the crystal's structure and ground state.", "The magnetic order is undecided, since the lowest states are too close to rank with confidence. DFT often gives a metal weak moments that the real one lacks, so this one's may not be real.", "The moments vanish in a run with spin–orbit coupling, so the magnetic order that is given may exist only without it."]}, "run_times": {"this_property": ["r²SCAN relaxation in a fixed cell, 3 runs (17 atoms, 7×7×7 k-mesh, spin-polarised): from 23 s (1 step) to 36 s (3 steps) on 16 vCPUs (AMD EPYC), summing to 91 s."]}}